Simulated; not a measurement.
{"material": "amorphous Si₅₁B₃₁Al₁₈ oxide", "nominal_atomic_percent": {"Al": 6.53, "B": 11.25, "O": 63.7, "Si": 18.51}, "how_its_cells_were_made": "The learned potential PET-MAD-S 1.6 cooled 6 melts of about 101 atoms (starting temperature 4300 to 4500 K) at 120 K/ps, with its pressure corrected to DFT's, to 45% of their starting temperature, and then to 300 K in a few ps. VASP, in r²SCAN+rVV10 without spin, then relaxed each glass's atoms and volume at 0 K. Springs kept the hot anions from pairing. So fast a quench leaves more disorder than a real glass has, and the composition may really crystallise or unmix.", "cell": "Number 1 of 6. One cell's values scatter about the glass's.", "atoms_in_the_cell": {"Al": 7, "B": 11, "O": 63, "Si": 18}, "structure": {"method": "A learned potential's quench, last relaxed in r²SCAN+rVV10 by our DFT code.", "cubic_cell_side_angstrom": 11.178, "positions_angstrom": {"Al": [[9.27, 4.94, 2.09], [6.89, 4.95, 0.1], [4.01, 0.55, 5.62], [9.74, 5.68, 10.63], [6.8, 0.47, 4.0], [7.46, 3.92, 8.7], [10.59, 3.71, 4.15]], "B": [[0.04, 3.35, 0.62], [3.78, 1.97, 8.35], [0.15, 9.67, 0.94], [2.5, 0.85, 10.13], [7.25, 5.21, 4.02], [1.03, 6.92, 9.56], [8.22, 9.72, 5.35], [0.28, 0.91, 1.55], [0.83, 5.82, 7.4], [0.15, 1.39, 7.08], [7.61, 10.18, 9.18]], "O": [[6.21, 10.14, 9.22], [8.05, 9.12, 9.99], [2.68, 1.49, 0.13], [1.46, 9.24, 1.09], [6.48, 5.91, 4.91], [7.64, 3.96, 1.34], [6.91, 3.85, 3.88], [8.36, 11.0, 8.44], [7.58, 8.67, 4.73], [3.77, 3.27, 8.74], [1.14, 0.81, 2.59], [2.95, 1.18, 4.47], [0.86, 2.82, 4.24], [1.46, 6.66, 8.27], [10.21, 4.29, 0.51], [4.01, 10.15, 6.24], [4.88, 3.85, 5.65], [3.58, 7.57, 1.27], [10.32, 8.78, 0.7], [2.3, 8.19, 5.93], [5.79, 6.09, 0.73], [7.2, 1.54, 2.71], [1.13, 6.61, 1.43], [1.31, 3.73, 0.28], [10.13, 0.79, 6.79], [8.15, 5.16, 10.0], [10.95, 2.11, 1.07], [1.99, 7.54, 10.33], [9.07, 9.45, 6.42], [5.76, 7.73, 2.8], [1.39, 5.65, 6.17], [8.1, 8.71, 2.18], [5.69, 1.31, 5.25], [6.17, 7.37, 9.29], [10.95, 10.97, 0.99], [10.83, 9.99, 8.34], [2.78, 2.84, 2.37], [3.42, 0.93, 9.1], [2.28, 9.52, 8.17], [4.2, 7.92, 7.71], [1.4, 0.09, 9.9], [1.7, 6.75, 3.89], [8.23, 5.75, 3.31], [9.3, 3.26, 2.98], [9.14, 6.48, 1.0], [4.11, 5.76, 9.42], [9.02, 3.47, 8.18], [8.07, 11.02, 4.99], [6.57, 2.97, 7.47], [10.88, 5.17, 7.75], [0.25, 2.72, 7.27], [6.04, 3.99, 9.95], [9.78, 3.98, 5.63], [3.87, 6.2, 5.31], [1.27, 0.61, 7.3], [10.46, 7.66, 3.0], [5.73, 8.69, 0.34], [6.09, 10.26, 3.27], [5.61, 5.74, 7.32], [10.89, 5.13, 3.05], [10.99, 6.6, 9.99], [4.23, 1.72, 7.05], [3.87, 3.88, 0.16]], "Si": [[2.06, 7.76, 0.74], [9.44, 7.95, 1.75], [3.22, 8.98, 6.99], [5.55, 2.57, 6.34], [6.86, 8.84, 3.27], [2.34, 6.69, 5.35], [10.2, 3.81, 7.16], [4.97, 6.73, 8.43], [7.69, 3.03, 2.73], [5.2, 5.43, 5.76], [5.2, 7.47, 1.3], [1.15, 10.6, 8.42], [2.67, 2.98, 0.78], [1.94, 1.93, 3.48], [6.44, 8.75, 10.1], [4.41, 4.24, 9.87], [9.59, 10.58, 7.45], [0.48, 6.56, 2.9]]}}, "density": {"method": "The volume that VASP's r²SCAN+rVV10 gave after the learned potential's quench.", "known_error": "It was 4% from the measured density (root mean square) in 45 oxide glasses and dense films.", "g_per_cm3": 2.17}, "thermal_conductivity": {"method": "Calculated by the harmonic theory of Allen and Feldman, in r²SCAN+rVV10 without spin, by our plane-wave PAW DFT code. That relaxed the cell's atoms again at its volume, to 0.003 eV/Å, and found its force constants by perturbation theory, at 500 eV and Γ. They were interpolated to 4×4×4 wavevectors, with the long-ranged forces of the Born charges. A mode's diffusivity sums its couplings to the others by the heat flux, and we gave that sum's delta function a Gaussian's standard deviation of 1.7 meV, which is four spacings of the lower half of the modes. The modes have Bose–Einstein statistics, and the structure is frozen at every temperature. Anharmonicity, the long free paths of sound waves, any electrons' heat and a film's interfaces are left out.", "known_error": "It usually reads low, and it failed its check on films. For about 55 bulk oxide glasses at room temperature, it gave a median 0.8 of the measured value, and 0.65 to 1.1 for eight in ten. About a quarter of those were measured as diffusivities, which we multiplied by our own heat capacities. For 19 oxide and nitride films the median was 0.8 too, but that range was 0.5 to 1.6, and it predicted the changes between one laboratory's films no better than assuming none. In–Zn and In–Ga–Zn oxides read 0.45 to 0.75, and no oxide of Hf or Zr could be checked. Other temperatures are nearly unchecked, and the cold values can be much lower still, as Si₃N₄'s was at 100 K.", "at_300_k_w_per_m_k": 0.763, "along_x_y_and_z_at_300_k_w_per_m_k": [0.82, 0.73, 0.738], "by_temperature_w_per_m_k": {"100 K": 0.359, "150 K": 0.509, "200 K": 0.619, "250 K": 0.701, "300 K": 0.763, "400 K": 0.848, "500 K": 0.902, "600 K": 0.939}}, "dielectric_response": {"method": "Perturbation theory in r²SCAN+rVV10 by our DFT code, on a shifted 2×2×2 mesh, with the ions' part from the harmonic modes at Γ. One soft mode can dominate that part in a cell.", "known_error": "These weren't themselves checked against measurements. In 356 oxide cells both constants were a median 2% above those of a method in VASP, whose static constant erred by about 25% against measured oxides. That one was 1.6 to 1.8 times too high for five of nine films with much La or Zr, and only 0.4 to 0.6 of the four highest measured constants, those of Nb₂O₅, SrTa₂O₆, LaLuO₃ and a bismuth borate.", "electronic_dielectric_constant": 2.18, "static_dielectric_constant": 3.96, "mean_born_charges_e": {"Al": 2.71, "B": 2.13, "O": -1.58, "Si": 3.18}}, "run_times": ["r²SCAN+rVV10 relaxation, perturbation theory with a field and Allen–Feldman sums in our DFT code (99 atoms): 443 s on 16 vCPUs (AMD EPYC)."]}